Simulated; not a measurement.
{"property": "capture of carriers at a defect's level", "host": "monoclinic ZrO₂", "formula": "ZrO2", "space_group": "P2_1/c", "defect": "Pt on a site of Zr", "symbol": "Pt_Zr", "level": "(+2/+1)", "series": ["Capture at the levels of Pt_Zr in monoclinic ZrO₂", "Capture at the (+2/+1) level of Pt_Zr in monoclinic ZrO₂, alone and with a neighbouring defect", "Capture at the (+2/+1) level of defects on a site of Zr in monoclinic ZrO₂", "Capture at the (+2/+1) level of Pt on a cation's site, in several hosts"], "method": "Every value is calculated by DFT, and not measured, in our plane-wave PAW DFT code. Each is under its method's name: the screened hybrid HSE06; DD-r²SCAN, which is r²SCAN with a share of 1/ε∞ = 0.206 of unscreened exact exchange; the middle-range hybrid HISS; or plain r²SCAN, whose gap is too narrow. The cell has 144 sites, on r²SCAN's lattice, with one mean-value k-point and smooth cutoffs centred on 510 eV (HSE06 and HISS) and 570 eV (DD-r²SCAN and r²SCAN). Each charge's start came from a search of many sites, shapes and spins in r²SCAN and HSE06. HSE06 relaxed those starts. To find two states that a downhill path joins, one charge's structure is then given the other charge and relaxed. Each method relaxed both states at those spins, and followed each along the line through the minima, with closed shells kept unpolarised. Lower electronic states were searched for at both minima's structures, and not at the other points. The points take a looser SCF tolerance than the default, which moved a test's energy by under 0.2 meV. Where the carrier leaves its orbital on the defect, the difference of the two curves is extended as a straight line. Levels have Kumagai and Oba's correction (Phys. Rev. B 89, 195205), and count from that method's own band edges. The ions beyond the cell are added, as a second vibration that a point charge displaces, to the relaxation energies, Huang–Rhys factors, light, barriers and cross-sections. Cross-sections follow Alkauskas, Yan and Van de Walle (Phys. Rev. B 90, 075202), on each method's anharmonic curves. All take HSE06's electron–phonon coupling with the bands within 26 meV of the edge, uncorrected for the cell's charge, and a point charge's Sommerfeld factor at HSE06's harmonic mean mass. That analysis is by our own code. There is no spin–orbit coupling, dispersion term, vibrational entropy or narrowing of the gap by vibrations.", "lab_check": {"result": "This kind missed most of the marks that were set before it was compared with measurements. Only its levels passed. The figures are HSE06's, mostly for Si, Ge and GaN, and no gate oxide or silicon nitride was checked.", "levels": "Passed in HSE06 and DD-r²SCAN, and missed in the other two. 55 of 57 were found, and missed by 0.13 eV on average (10% of the gap), and by up to 0.67. DD-r²SCAN's missed by 0.13, HISS's by 0.18 and r²SCAN's by 0.28. Differences within a host missed by 0.14 eV, which is 90% of their mean size, though those over 0.2 eV had the right sign in 93% of pairs. The only three in oxides (Ga₂O₃ and ZnO) were all about 0.4 eV too shallow (34 to 71% of their depth). HSE06's gaps of GaN and AlN are 8% too narrow, and the other hybrids' 5 to 16% too wide. Oxides' gaps may be further off.", "relaxation_energies": "Missed. 20 were too large by 0.17 eV on average (53% of the measured mean), as an offset and not a factor, and the other hybrids' were larger still. In GaN about 0.07 eV of that comes from how the measured ones are defined. Changes within a host were good to 28%, and those over 0.1 eV had the right sign in 96% of pairs. Ten phonon energies were 37% too low, largely as they leave out the ions beyond the cell.", "light": "Missed. All 16 energies were too low, by 0.45 eV on average (17%; DD-r²SCAN's missed by 12% and HISS's by 11%) and by up to 1.3 in ZnO, though changes over 0.2 eV within a host all had the right sign. Ten widths in GaN were within 11% on average, but their order was unreliable.", "cross_sections": "Missed badly. 30 of 44 got a value. The 16 that release under three times their relaxation energy were off by a median factor of 10, and by up to 10⁵. The other 14 were off by a median factor of about 6,000, and by up to 10¹⁰ or more, nearly all too low, as were all 7 at attractive centres.", "barriers": "Missed. The cross-sections' own had a value for only 11, which missed by 0.02 eV on average, or as much as their size. Of the 16 classical barriers on the curves, 8 were under 0.1 eV, and the rest were 0.12 to 2.3 eV. So a high barrier or a small cross-section here doesn't show that the real capture is slow."}, "known_error": "A random sample, of 69 levels of 25 defects, was repeated in HSE06 in a cell about twice as large, at one k-point. In gaps over 2 eV the levels moved by 0.3% of the gap on average, the relaxation energies by 1.5% of their mean and the barriers by 5% of theirs. In narrower gaps those were 1.3%, 7% and 27%, the last mostly in a few cases. Cross-sections typically moved under twofold, but at worst by over 10⁵ (in Ge). By the later, fuller set of those repeats, about one in nine distances between the minima, and one in seven Huang–Rhys factors, moved by 10% or more. Searching 26 crossings in all coordinates changed their barriers by about 20% of their mean, and lowered 5 by over 0.1 eV. In a small cell, VASP's HSE06 repeated 172 sums of the two relaxation energies to 0.3% of their mean in the wider gaps, and to 0.5% in the narrower. In one more it ended in another electronic state, and was 55% higher. A barrier that rests on an extended curve is rough. Searching 47 defects again, with three times the random moves, found a state that was over 0.1 eV lower at 5 of their 154 stable charges (3%), all in oxides.", "definitions": "Q is the mass-weighted distance along the straight line from the higher charge's minimum (x = 0) to the lower's (x = 1). A charge's relaxation energy is its energy at the other's structure above its own minimum. Its phonon energy is from the cell's curvature along Q about that minimum, and its Huang–Rhys factor counts the phonons in its relaxation. A barrier on the curves is the least classical energy at which the two states meet, with the carrier at its band's edge. Tunnelling or a crossing off the line can make a real activation energy far lower, and a repulsive centre's field adds to it. Marcus's is (released − λ)²/4λ, for the mean relaxation energy λ, where the two are within twofold. A capture is inverted if it releases more than the final charge's relaxation energy. Light's energies are vertical ones, between the level and that band's edge. They're given where they lie in the gap and both charges keep the carrier on the defect, and don't show that it glows. A width is at half height, for a Gaussian. It takes one vibration along the line for all those in the cell, and so is narrower than they would give wherever soft and stiff ones both take part. A cross-section is for direct capture by many phonons alone, into one final structure, and is the coefficient over √(3kT/m), with the density-of-states mass. It leaves out capture through excited or hydrogen-like states, other vibrations, Auger capture and light, so a real one can be far larger. The carrier is taken to be in its band, though many oxides trap holes by themselves. A host's atom between the sites, with an empty site beside it, has sometimes just swung aside by about 1 Å, with its bonds whole. A small v is a vacancy.", "notes_with_values_in_HSE06_unless_they_name_another_method": ["In this host HSE06 traps a hole with no defect, about 0.18 eV from its band's edge. So a defect binds one only by as much as its level is deeper than that.", "Some of these results are doubtful; see the notes after them."], "band_gap_eV": {"HSE06": 5.29, "DD-r²SCAN": 6.01, "HISS": 6.14, "r²SCAN": 4.15}, "level_above_valence_band_eV": {"HSE06": 0.27, "DD-r²SCAN": 0.6, "HISS": 0.58, "r²SCAN": -0.11}, "distance_between_the_minima_u½Å": {"HSE06": 1.74, "DD-r²SCAN": 1.71, "HISS": 1.73, "r²SCAN": 1.23}, "longest_move_of_an_atom_Å": {"HSE06": 0.14, "DD-r²SCAN": 0.13, "HISS": 0.15, "r²SCAN": 0.08}, "part_of_each_relaxation_energy_from_ions_beyond_the_cell_eV": 0.27, "states": [{"charge": 2, "net_spin_μB": 2, "structure_in_HSE06": "One Pt lies 0.33 Å from a 7-fold site of Zr, with 6 O at 1.92 to 1.98 Å.", "relaxation_is_a_rough_one_from_an_extended_curve_in": "HSE06 and r²SCAN", "relaxation_energy_eV": {"HSE06": 0.72, "DD-r²SCAN": 0.74, "HISS": 0.87, "r²SCAN": 0.48}, "phonon_energy_meV": {"HSE06": 38, "DD-r²SCAN": 41, "HISS": 44, "r²SCAN": 31}, "Huang_Rhys_factor": {"HSE06": 15.0, "DD-r²SCAN": 15.0, "HISS": 17.0, "r²SCAN": 9.9}}, {"charge": 1, "net_spin_μB": 1, "structure_in_HSE06": "One Pt lies 0.32 Å from a 7-fold site of Zr, with 6 O at 1.92 to 2.10 Å.", "relaxation_energy_eV": {"HSE06": 0.82, "DD-r²SCAN": 0.86, "HISS": 0.94, "r²SCAN": 0.53}, "phonon_energy_meV": {"HSE06": 38, "DD-r²SCAN": 40, "HISS": 42, "r²SCAN": 38}, "Huang_Rhys_factor": {"HSE06": 18.0, "DD-r²SCAN": 18.0, "HISS": 19.0, "r²SCAN": 10.0}}], "electron_capture": {"reaction": "Pt_Zr(+2) + e⁻ → Pt_Zr(+1)", "centre": "attractive", "energy_released_eV": {"HSE06": 5.02, "DD-r²SCAN": 5.41, "HISS": 5.55, "r²SCAN": 4.27}, "barrier_rests_on_an_extended_curve_in": "HSE06, DD-r²SCAN, HISS and r²SCAN", "barrier_on_the_curves_eV": {"HSE06": "over 2.5", "DD-r²SCAN": "over 2.5", "HISS": "over 2.5", "r²SCAN": "over 2.5"}, "Marcus's_barrier_eV": {"HSE06": "over 2.5", "DD-r²SCAN": "over 2.5", "HISS": "over 2.5", "r²SCAN": "over 2.5"}, "emitted_light_eV": {"HSE06": 4.21, "DD-r²SCAN": 4.55, "HISS": 4.61, "r²SCAN": 3.74}, "its_width_at_0_K_eV": {"HSE06": 0.51, "DD-r²SCAN": 0.52, "HISS": 0.55, "r²SCAN": 0.44}, "doubts_on_the_cross_section": "In HSE06 the capture releases over three times its relaxation energy, where one vibration gives far too little, and other routes usually take over. The coupling along the line is very weak, as it is where symmetry forbids it, so other vibrations, or a band just past the edge, may carry the capture. An attractive centre often captures much faster through its hydrogen-like states.", "direct_multiphonon_cross_section_at_300_K_cm²": {"HSE06": "under 1e-24", "DD-r²SCAN": "under 1e-24", "HISS": "under 1e-24", "r²SCAN": "under 1e-24"}, "in_HSE06": {"coupling_eV_per_u½Å": 0.0017, "coupling_taken_at": "Pt_Zr(+2)", "Sommerfeld_factor_at_300_K": 19.0}}, "hole_capture": {"reaction": "Pt_Zr(+1) + h⁺ → Pt_Zr(+2)", "centre": "repulsive", "energy_released_eV": {"HSE06": 0.27, "DD-r²SCAN": 0.6, "HISS": 0.58, "r²SCAN": -0.11}, "barrier_rests_on_an_extended_curve_in": "DD-r²SCAN and r²SCAN", "barrier_on_the_curves_eV": {"HSE06": 0.08, "DD-r²SCAN": 0.01, "HISS": 0.03}, "Marcus's_barrier_eV": {"HSE06": 0.08, "DD-r²SCAN": 0.01, "HISS": 0.03, "r²SCAN": 0.19}, "absorbed_light_that_frees_the_carrier_eV": {"HSE06": 1.08, "DD-r²SCAN": 1.46, "HISS": 1.53, "r²SCAN": 0.41}, "doubts_on_the_cross_section": "The coupling along the line is very weak, as it is where symmetry forbids it, so other vibrations, or a band just past the edge, may carry the capture.", "direct_multiphonon_cross_section_at_300_K_cm²": {"HSE06": 3.1e-20, "DD-r²SCAN": 3.7e-19, "HISS": 2.1e-19, "r²SCAN": 1.1e-22}, "its_range_among_the_hybrids_in_decades": 1.1, "in_HSE06": {"coupling_eV_per_u½Å": 0.0035, "coupling_taken_at": "Pt_Zr(+2)", "Sommerfeld_factor_at_300_K": 0.0033, "coefficient_at_300_K_cm³_per_s": 2e-13, "cross_section_cm²": {"150 K": 3.1e-21, "450 K": 1e-19}, "its_activation_energy_near_300_K_eV": 0.08}}, "agreement_between_methods": {"the_level_lies": {"in the gap's lower half": "HSE06, DD-r²SCAN and HISS", "outside the gap": "r²SCAN"}, "the_lower_barrier_on_the_curves_is": {"the hole's": "HSE06, DD-r²SCAN, HISS and r²SCAN"}, "the_electron's_capture_is": {"inverted": "HSE06, DD-r²SCAN, HISS and r²SCAN"}, "the_hole's_capture_is": {"not inverted": "HSE06, DD-r²SCAN, HISS and r²SCAN"}, "range_of_λ_among_the_hybrids_as_percent_of_its_mean": 16}, "atoms_in_HSE06": {"orbital_that_takes_the_carrier": "By Löwdin's projections at x = 0.5 and one k-point, which can make like atoms differ, it has 36% on Pt1 (mostly d), 19% on O2 (mostly p), 11% on O5 (mostly p) and 11% on O1 (mostly p), and 3% on the half of the atoms that is furthest from the defect.", "bonds_and_near_distances_that_change_most_Å_from_+2_to_+1": ["O2–Zr4 2.650 → 2.474", "O2–Pt1 1.948 → 2.103", "O2–O3 3.01 → 3.13", "Zr2–O2 2.275 → 2.184", "Zr3–O2 2.347 → 2.256", "O5–Pt1 1.979 → 2.056", "Zr1–O5 2.452 → 2.376"], "columns": "atom | place at x = 0, in Å from the defect's middle | move to x = 1, in Å | moments at x = 0 and 1, in μB | Bader charges likewise", "nearest_atoms": ["Pt1 | 0.00 0.00 0.00 | -0.04 -0.03 0.01 | 0.55 0.28 | 1.97 1.82", "O1 | -1.67 0.96 -0.07 | -0.03 0.04 0.00 | 0.10 0.02 | -1.11 -1.15", "O2 | 0.72 1.03 1.49 | 0.01 0.10 0.10 | 0.26 0.00 | -1.07 -1.24", "O3 | -0.99 -1.40 0.96 | -0.01 -0.01 -0.02 | 0.73 0.59 | -0.73 -0.83", "O4 | -0.75 -0.85 -1.61 | -0.01 0.00 -0.01 | 0.01 0.00 | -1.16 -1.14", "O5 | 1.52 -1.15 -0.55 | 0.03 -0.05 -0.05 | 0.12 0.01 | -1.15 -1.23", "O6 | 1.04 1.36 -0.99 | -0.01 -0.01 0.02 | 0.00 0.02 | -1.20 -1.23", "Zr1 | 0.46 -2.39 -2.38 | 0.02 0.01 0.02 | 0.01 0.00 | 2.74 2.74", "Zr2 | 2.31 2.44 0.69 | -0.04 -0.04 0.02 | 0.00 0.00 | 2.74 2.74", "Zr3 | 1.87 0.17 3.35 | -0.02 0.03 -0.04 | 0.01 0.00 | 2.74 2.73", "Zr4 | -0.45 2.91 2.94 | 0.03 -0.04 -0.03 | 0.00 0.00 | 2.71 2.73"]}, "curves_in_HSE06": {"columns": "x | Q in u½Å | the cell's energy in eV above its own minimum, of Pt_Zr(+2) | of Pt_Zr(+1). Brackets mark a point that the curve leaves out, as one charge's electrons are changing their state there or before it, and a dash one that wasn't obtained.", "points": ["-1.91 | -3.32 | 2.634 | –", "-1.46 | -2.54 | 1.430 | –", "-1.00 | -1.75 | 0.628 | (2.107)", "-0.53 | -0.92 | 0.161 | 1.323", "0.00 | 0.00 | 0.000 | 0.548", "0.25 | 0.44 | 0.032 | 0.303", "0.50 | 0.87 | 0.123 | 0.133", "0.75 | 1.31 | 0.262 | 0.033", "1.00 | 1.74 | (0.389) | 0.000", "1.51 | 2.64 | (0.561) | 0.135", "2.09 | 3.63 | – | 0.596", "2.67 | 4.65 | – | 1.403", "3.27 | 5.70 | – | 2.611"]}, "host_crystal": {"primitive_cell_Å": ["5.1534 0.0000 -0.0098", "0.0000 5.2249 0.0000", "-0.8617 0.0000 5.2606"], "supercell_matrix": [[-1, -2, -1], [1, -2, 1], [-2, 1, 1]], "nearest_image_Å": 12.5, "means_over_directions_in_r²SCAN": {"optical_permittivity": 4.86, "static_permittivity": 20.1, "mean_longitudinal_optical_phonon_meV": 87}, "masses_of_one_band_and_valley_in_HSE06": {"electron": {"density_of_states": 3.1, "harmonic_mean": 1.4}, "hole": {"density_of_states": 3.3, "harmonic_mean": 2.6}}}, "notes_on_the_results": {"notes_with_values_in_HSE06_unless_they_name_another_method": ["The search for starts, in HSE06 or r²SCAN, met a state well under its own lowest Pt_Zr(+2), at this charge or another, in which the host had rearranged further or another defect had formed. That state wasn't taken as a start.", "In DD-r²SCAN the carrier changes its orbital on the defect between the minima. The curves keep to one orbital, so barriers beyond that change are less sure.", "In r²SCAN the level lies outside the gap, so one of the two charges would give up its carrier to a band.", "With no defect, this host traps two holes in HSE06 as an O–O bond, and this level is little deeper than that, if at all. "]}, "run_times": ["HSE06 relaxation and search for lower electronic states in our DFT code, 3 runs (144 atoms): 29 to 35 s each on one H100.", "HSE06 in our DFT code: both charges' relaxations, the points of both curves, and the searches for lower electronic states (144 atoms): 227 s on one H100.", "HSE06 relaxation of the perfect supercell, and band edges in the primitive cell, in our DFT code (144 atoms): 16 s on one H200.", "HSE06 electron–phonon couplings with the band edges in our DFT code (144 atoms): 183 s on one H100.", "DD-r²SCAN in our DFT code: both charges' relaxations, the points of both curves, and the searches for lower electronic states (144 atoms): 365 s on one H100.", "DD-r²SCAN relaxation of the perfect supercell, and band edges in the primitive cell, in our DFT code (144 atoms): 15 s on one H200.", "HISS in our DFT code: both charges' relaxations, the points of both curves, and the searches for lower electronic states (144 atoms): 352 s on one H100.", "HISS relaxation of the perfect supercell, and band edges in the primitive cell, in our DFT code (144 atoms): 33 s on one H200.", "r²SCAN in our DFT code: both charges' relaxations, the points of both curves, and the searches for lower electronic states (144 atoms): 1,107 s on 32 vCPUs (AMD EPYC 9755).", "r²SCAN relaxation of the perfect supercell, and band edges in the primitive cell, in our DFT code (144 atoms): 18 s on 32 vCPUs (Intel Xeon)."]}